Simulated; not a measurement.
{"formula": "LiAlSiO4·H2O", "space_group": "Pna2_1", "property": "electronic permittivity and Born charges", "method": {"name": "HSE06 perturbation theory, with the ions held, on the structure from r²SCAN", "program": "dft", "known_error": "In our tests of HSE06 on 19 crystals without moments, the electronic permittivity was typically 2% from the measured one, and at worst 35% too low, but no tested crystal was molecular or hydrogen-bonded."}, "notes": ["The indices and the reflectance, at normal incidence, hold well below the gap and above the vibrations, and the polarisability is by Clausius and Mossotti's relation. A single permittivity is a mean over directions, and the single index and the reflectance follow from the mean electronic permittivity. The principal indices are listed lowest first, and the birefringence is their spread.", "Tensors have x along a and y in the plane of a and b, and a Born tensor is that of the atom at its site's listed position, with a row for each direction of the field. An element's sites are numbered in the structure's order.", "The structure's stability wasn't tested in HSE06.", "The remaining notes are on the crystal's structure and ground state.", "The gap in r²SCAN is typically 20 to 30% too narrow, by our tests."], "values": {"electronic_permittivity": 2.28, "refractive_index": 1.51, "principal_refractive_indices": [1.499, 1.507, 1.529], "birefringence": 0.03, "reflectance_below_the_gap": 0.041, "electronic_polarisability_Å3_per_formula_unit": 7.55, "electronic_permittivity_tensor": [[2.25, 0, 0], [0, 2.27, 0], [0, 0, 2.34]], "born_charges_e": [{"site": "Li", "mean": 1.02, "tensor": [[0.96, -0.11, 0.03], [-0.1, 1.02, -0.01], [0.03, 0.03, 1.07]]}, {"site": "Al", "mean": 2.66, "tensor": [[2.73, 0.13, 0.03], [0.22, 2.55, 0.19], [-0.06, -0.15, 2.69]]}, {"site": "H1", "mean": 0.53, "tensor": [[0.35, 0.07, 0], [0.08, 0.52, 0.21], [0.03, 0.2, 0.71]]}, {"site": "H2", "mean": 0.5, "tensor": [[0.34, 0.06, -0.02], [0.02, 0.6, 0.2], [-0.05, 0.2, 0.57]]}, {"site": "Si", "mean": 3.02, "tensor": [[3.05, -0.21, 0.03], [-0.18, 2.96, -0.18], [-0.07, 0.13, 3.07]]}, {"site": "O1", "mean": -0.97, "tensor": [[-0.76, -0.16, -0.08], [-0.12, -1.01, 0.1], [-0.05, 0.09, -1.16]]}, {"site": "O2", "mean": -1.7, "tensor": [[-2.46, 0.07, -0.05], [0.02, -1.31, -0.17], [-0.09, -0.08, -1.32]]}, {"site": "O3", "mean": -1.67, "tensor": [[-1.18, 0.09, 0.08], [0.06, -1.62, 0.34], [0.11, 0.33, -2.22]]}, {"site": "O4", "mean": -1.67, "tensor": [[-1.29, -0.22, 0.01], [-0.24, -1.76, -0.45], [0.02, -0.45, -1.98]]}, {"site": "O5", "mean": -1.7, "tensor": [[-1.74, 0.76, -0.03], [0.75, -1.95, 0.12], [-0.03, 0.1, -1.42]]}]}, "structure": {"cell": {"a": 10.466, "b": 8.123, "c": 4.961}, "sites": [["Li", "4a", 0.1908, 0.1859, 0], ["Al", "4a", 0.1548, 0.5853, 0.0062], ["H", "4a", 0.0188, 0.9529, 0.6235], ["H", "4a", 0.0254, 0.8307, 0.3738], ["Si", "4a", 0.1441, 0.3752, 0.5073], ["O", "4a", 0.0234, 0.0816, -0.0418], ["O", "4a", 0.0041, 0.6662, 0.0691], ["O", "4a", 0.1725, 0.399, 0.1866], ["O", "4a", 0.1839, 0.5449, 0.6639], ["O", "4a", 0.2306, 0.2247, 0.6223]], "relaxed_in": "r²SCAN", "starting_structure": "a calculated one from the Materials Project"}, "ground_state": {"method": "r²SCAN", "program": "dft", "energy_above_hull_meV_per_atom": 5, "magnetic_order": "none"}, "run_times": {"this_property": ["HSE06 single point (40 atoms, 8 k-points): 17 s on 16 vCPUs (AMD EPYC).", "HSE06 DFPT permittivity and Born charges with their ground state (40 atoms, 8 k-points, further k-points of its own for the field's response): 2.4 min on 16 vCPUs (Intel Xeon).", "Together these used 42 vCPU-minutes."]}}